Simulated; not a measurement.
{"formula": "Cu2MnSiS4", "space_group": "I-42m", "property": "lattice thermal conductivity", "of": {"temperature_K": 600}, "method": {"name": "the phonons' Boltzmann equation with three-phonon, four-phonon and isotope scattering but none by spins, and wave-like tunnelling between branches, on forces from r²SCAN", "program": "The DFT code, phono3py 4.13 and FourPhonon 1.3, with our own scripts for the force constants", "known_error": "In our test of r²SCAN near 300 K on 7 crystals with such strongly damped phonons, it was typically a factor of 1.4 from the measured value, and mostly too low. None of those was a metal or a magnet, or held hydrogen."}, "notes": ["The crystal is taken as perfectly ordered, and any mixing of its elements on one kind of site, as in a solid solution, would usually lower the conductivity, and greatly if their masses differ widely.", "The conductivity is a mean over directions, for the perfect lattice as it is at 0 K, whether or not that survives to this temperature.", "The force constants were fitted to the forces in 68 randomly displaced supercells, with Born charges found by perturbation theory with PBEsol+U, on the crystal as relaxed in that, with a U of 3.9 eV on Mn.", "The strongest bonds set the cubic forces' share, which says little of a loosely held atom.", "The carriers' medians are weighted by the heat that each mode carries, and that of the free path needn't be the product of the other two. These medians follow whichever modes still carry the heat, so more scattering can raise them.", "Branches are counted from the lowest at each wavevector.", "The phonons' mesh has 1,210 wavevectors, and a listed mode's share of the heat is that of all its equivalent wavevectors together. The modes nearest Γ also stand for the longer waves that the mesh misses, so their shares, and those of the lowest frequencies, depend on the mesh. The four-phonon rates are sampled at random, so the lifetime and share of a mode that is scattered mostly that way can be far off.", "Tunnelling between branches is in the conductivity, and is left out of the shares of the heat and of the medians.", "The heat capacity and the diffusivity too are the vibrations' alone.", "Wavevectors q are in the reciprocal axes of the conventional cell.", "The remaining notes are on the crystal's structure and ground state.", "r²SCAN can choose the wrong magnetic order, or give one to a crystal that really has none."], "caution": "Some of these results are doubtful; see the notes after them.", "values": {"conductivity_W_per_m_K": 2.5, "conductivity_by_axis_W_per_m_K": {"a": 2.6, "b": 2.6, "c": 2.3}, "isotopically_pure_conductivity_W_per_m_K": 2.5, "conductivity_in_100_nm_grains_W_per_m_K": 1.6, "conductivity_by_axis_within_one_100_nm_grain_W_per_m_K": {"a": 1.6, "b": 1.6, "c": 1.4}, "frequency_below_which_heat_is_carried_in_100_nm_grains_cm-1": {"50%": 48, "90%": 98}, "percent_of_heat_by_the_lowest_three_branches_in_100_nm_grains": 85, "lattice_thermal_diffusivity_mm2_per_s": 1.1, "isochoric_heat_capacity_MJ_per_m3_K": 2.18, "heat_carriers": {"median_free_path_nm": 56, "median_speed_km_per_s": 2.7, "median_lifetime_ps": 16, "percent_of_heat_capacity_that_carries_half_the_heat": 0.29}, "frequency_below_which_heat_is_carried_cm-1": {"50%": 36, "90%": 73}, "percent_of_heat_by_frequency_cm-1": {"0 to 20": 17, "20 to 40": 38, "40 to 60": 28, "60 to 80": 8, "80 to 100": 3, "100 to 120": 1, "over 120": 5}, "percent_of_heat_by_branch": {"1": 36, "2": 34, "3": 21, "4": 0, "5": 1, "6": 2, "7 to 24": 6}, "modes_that_carry_the_most_heat": [{"branch": 2, "at": "q = (1/11, 0, 0)", "equivalent_wavevectors": 4, "frequency_cm-1": 19, "speed_km_per_s": 3.2, "lifetime_ps": 98, "percent_of_heat": 7.0}, {"branch": 3, "at": "q = (1/11, 0, 0)", "equivalent_wavevectors": 4, "frequency_cm-1": 30, "speed_km_per_s": 5.2, "lifetime_ps": 31, "percent_of_heat": 6.1}, {"branch": 1, "at": "q = (1/11, 0, 0)", "equivalent_wavevectors": 4, "frequency_cm-1": 17, "speed_km_per_s": 3.1, "lifetime_ps": 75, "percent_of_heat": 4.9}, {"branch": 2, "at": "q = (1/11, 0, 1/5)", "equivalent_wavevectors": 8, "frequency_cm-1": 29, "speed_km_per_s": 3.1, "lifetime_ps": 32, "percent_of_heat": 4.3}, {"branch": 3, "at": "q = (1/11, 0, 1/5)", "equivalent_wavevectors": 8, "frequency_cm-1": 48, "speed_km_per_s": 5.2, "lifetime_ps": 12, "percent_of_heat": 4.1}, {"branch": 1, "at": "q = (1/11, 0, 1/5)", "equivalent_wavevectors": 8, "frequency_cm-1": 19, "speed_km_per_s": 2.2, "lifetime_ps": 58, "percent_of_heat": 3.9}, {"branch": 3, "at": "q = (0, 0, 1/5)", "equivalent_wavevectors": 2, "frequency_cm-1": 34, "speed_km_per_s": 5.1, "lifetime_ps": 27, "percent_of_heat": 2.9}, {"branch": 1, "at": "q = (1/11, 1/11, 1/5)", "equivalent_wavevectors": 8, "frequency_cm-1": 26, "speed_km_per_s": 2.4, "lifetime_ps": 40, "percent_of_heat": 2.6}], "heat_capacity_weighted_anharmonic_linewidth_percent_of_frequency": 6.2, "cubic_forces_at_classical_thermal_displacements_percent_of_harmonic": 28, "four_phonon_percent_of_heat_carrying_phonons_scattering": 25, "tunnelling_percent_of_conductivity": 9}, "structure": {"cell": {"a": 5.349, "c": 10.263}, "sites": [["Cu", "4d", 0, 0.5, 0.25], ["Mn", "2a", 0, 0, 0], ["Si", "2b", 0, 0, 0.5], ["S", "8i", 0.2277, 0.2277, 0.3753]], "relaxed_in": "r²SCAN", "starting_structure": "a calculated one from the Alexandria database"}, "ground_state": {"method": "r²SCAN", "program": "dft", "energy_above_hull_meV_per_atom": 0, "magnetic_order": "antiferromagnetic"}, "notes_on_the_results": {"notes": ["The forces are those of the antiferromagnetic state that was calculated, at 0 K. Its spins then have less symmetry than the crystal, so the fit averages the force constants over their domains, and misses the harmonic forces by 0.8%. Heat that the spins carry is left out, and so is their scattering of phonons. That scattering would lower the lattice's part, above all where the spins are disordered. In our test at 300 K, MnF₂, MnO and MnTe, and NiO and Fe₂O₃ with a U, came out at 0.7 to 1.4 times their measured conductivities, but Cr₂O₃ at 3.4 times.", "The conductivity would be 32% higher without four-phonon scattering, and unchanged in the relaxation-time approximation.", "Our own correction for the longest sound waves, which phono3py's mesh samples poorly, gives 17% of the conductivity.", "The grains' walls are taken to scatter every phonon. The conductivity in grains includes 0.22 W/(m K) of tunnelling, which was calculated again with the walls' scattering added to the modes' widths. The values by axis within one grain include tunnelling.", "Tunnelling isn't calculated again for the mean values without four-phonon scattering and with one isotope of each element, but is held at 0.22 W/(m K).", "By the fitted force constants, the lowest optical mode at Γ is 78 cm⁻¹, moving the atoms mostly perpendicular to c, with 40% of its kinetic energy on Cu, 36% on Mn and 23% on S; and the lowest mode of the waves that double the cell, at q = (1/2, 1/2, 0), is 58 cm⁻¹, moving the atoms mostly perpendicular to c, with 78% of its kinetic energy on Cu and 22% on S. A mode can be low because its atoms are heavy, so these shares needn't show which atom is held most loosely.", "At 600 K its phonons are strongly damped. Heat then also shifts their frequencies, which is left out, and can change the value by a third or more.", "A separate calculation of its harmonic spectrum, by frozen waves, found no imaginary mode at its own wavevectors.", "The remaining notes are on the crystal's structure and ground state.", "Without a U, the gap in r²SCAN of a compound with moments on an open d shell can be several times too narrow."]}, "run_times": {"this_property": ["Drawing of randomly displaced supercells: 1 s on 4 vCPUs (AMD EPYC).", "r²SCAN single point, 72 runs (spin-polarised): from 11 s (48 atoms, 6 k-points) to 68 s (80 atoms, 12 k-points) on 16 vCPUs (AMD EPYC), summing to 39 min.", "PBEsol+U single point (16 atoms, 50 k-points, spin-polarised): 22 s on 4 vCPUs (AMD EPYC).", "PBEsol+U single point (16 atoms, 144 k-points, spin-polarised): 17 s on 16 vCPUs (AMD EPYC).", "PBEsol+U relaxation (16 atoms, 50 k-points, spin-polarised, 5 steps): 14 s on 16 vCPUs (AMD EPYC).", "PBEsol+U single point with band energies, 2 runs (16 atoms, 144 k-points, spin-polarised): 17 s (bands at 5 k-points) and 51 s (bands at 77 k-points) on 16 vCPUs (AMD EPYC).", "PBEsol+U DFPT permittivity and Born charges with their ground state (16 atoms, 64 k-points, further k-points of its own for the field's response, spin-polarised): 89 s on 16 vCPUs (AMD EPYC).", "phono3py and FourPhonon, phonon Boltzmann transport with three-phonon scattering and randomly sampled four-phonon processes, after a fit of force constants to given forces (8 atoms, 1,210 three-phonon q-points): 3.3 min on 16 vCPUs (AMD EPYC).", "Together these used 12 vCPU-hours."]}}